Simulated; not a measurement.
{"material": "Al₃Sc(111) on TaSi₂(10−11) (C40 structure)", "family": "metal films on silicides and a germanide", "design": {"metal": "Al3Sc(111)", "substrate": "TaSi2(10-11)"}, "interface": "Al₃Sc(111) on TaSi₂(10−11) (C40 structure)", "metal_structure": "L1₂", "model": "A clean film on a clean face, at 0 K. It is strained to a common cell with at least six of its atoms to a layer, and never to a smaller one or a multiple of that, even where the two lattices match, so it usually meets the face at many different sites. The work of adhesion is the work to part them, or twice the metal's surface energy if that is less. The contact angle follows from it by the Young–Dupré equation.", "method": "r²SCAN+rVV10 with PAW at 450 eV, in the DFT code. The learned potential PET-MAD searched for the face's reconstruction and the film's placing, and DFT relaxed the lowest that it found, with the ceramic's lower half held and the film's outer layers rigid. There is no dipole correction. Each material's crystal and surface energy, and an insulator's band edges, were calculated once beforehand, and aren't among this design's timed runs.", "check_against_measurements": {"summary": "No measurement of wetting was found for these crystals, so the values are unchecked. On insulating oxides and halides, the same method's changes were 0.73 J/m² off, against 0.84 for predicting none.", "properties": {}}, "warnings": ["To fit the cell, the film is strained by over 7% in one direction, far more than a thick film would hold. The work to part is that strained film's, while the metal's surface energy, which sets the contact angle and caps the work of adhesion, is the unstrained one.", "The film is perfectly ordered, and none of its elements is let gather at a face. Its contact angle is only formal."], "work_of_adhesion_J_per_m2": 2.64, "work_to_part_J_per_m2": 2.64, "work_to_part_before_sides_relax_J_per_m2": 3.18, "work_to_part_by_PET_MAD_J_per_m2": 2.42, "given_back_as_sides_relax_J_per_m2": {"film": 0.39, "ceramic": 0.16}, "contact_angle_degrees": 41, "metal_surface_energy_J_per_m2": 1.5, "ceramic_surface_energy_mean_of_both_faces_J_per_m2": 2.44, "first_layer_above_highest_ceramic_atom_angstrom": 1.75, "first_layer_to_nearest_ceramic_atom": {"Al–Si": {"least_angstrom": 2.47, "mean_angstrom": 2.63, "film_atoms": 12, "film_atoms_near_the_least": 11, "near_means_within_angstrom": 0.35}, "Al–Ta": {"least_angstrom": 2.64, "mean_angstrom": 2.88, "film_atoms": 12, "film_atoms_near_the_least": 8, "near_means_within_angstrom": 0.35}, "Sc–Si": {"least_angstrom": 2.6, "mean_angstrom": 2.72, "film_atoms": 4, "film_atoms_near_the_least": 3, "near_means_within_angstrom": 0.35}, "Sc–Ta": {"least_angstrom": 3.01, "mean_angstrom": 3.35, "film_atoms": 4, "film_atoms_near_the_least": 2, "near_means_within_angstrom": 0.35}}, "in_the_top_angstrom_of_a_cell_of_the_bare_face": "2 Si and 1 Ta", "area_angstrom2": 110.8, "film_principal_strains": [0.0644, -0.0973], "angle_as_laid_between_film_shortest_in_plane_bond_and_face_shortest_repeat_degrees": 19.9, "k_mesh": [3, 3, 1], "crystals": ["TaSi₂ is indexed in P6422, with a = 4.767 Å, c = 6.556 Å, as DFT relaxed it. It started from the Crystallography Open Database's entry 1532207, which PET-MAD relaxed first.", "Al₃Sc is indexed in Pm-3m, with a = 4.079 Å, as DFT relaxed it. It started from the Materials Project's entry mp-2121, which PET-MAD relaxed first."], "structure_relaxed_by_PET_MAD": {"cell_angstrom": [[-5.302, -9.112, 0.0], [9.507, -4.556, 0.0], [0.0, 0.0, 29.798]], "elements": ["Si", "Si", "Si", "Si", "Si", "Si", "Si", "Si", "Si", "Si", "Si", "Si", "Ta", "Ta", "Ta", "Ta", "Ta", "Ta", "Ta", "Ta", "Ta", "Si", "Si", "Si", "Si", "Si", "Si", "Si", "Si", "Si", "Si", "Si", "Si", "Si", "Si", "Si", "Si", "Si", "Si", "Ta", "Ta", "Ta", "Ta", "Ta", "Ta", "Ta", "Ta", "Ta", "Si", "Si", "Si", "Si", "Si", "Si", "Si", "Si", "Si", "Si", "Si", "Si", "Si", "Si", "Si", "Si", "Si", "Si", "Ta", "Ta", "Ta", "Ta", "Ta", "Ta", "Ta", "Ta", "Ta", "Si", "Si", "Si", "Si", "Si", "Si", "Al", "Al", "Al", "Al", "Al", "Al", "Al", "Al", "Al", "Al", "Al", "Al", "Sc", "Sc", "Sc", "Sc", "Al", "Al", "Al", "Al", "Al", "Al", "Al", "Al", "Al", "Al", "Al", "Al", "Sc", "Sc", "Sc", "Sc", "Al", "Al", "Al", "Al", "Al", "Al", "Al", "Al", "Al", "Al", "Al", "Al", "Sc", "Sc", "Sc", "Sc", "Al", "Al", "Al", "Al", "Al", "Al", "Al", "Al", "Al", "Al", "Al", "Al", "Sc", "Sc", "Sc", "Sc"], "positions_angstrom": [[1.643, -8.178, 5.619], [0.242, -3.622, 5.619], [3.045, -12.734, 5.619], [-0.292, -9.521, 5.5], [-1.694, -4.965, 5.5], [6.411, -4.965, 5.5], [-3.627, -8.515, 6.242], [4.478, -8.515, 6.242], [3.077, -3.959, 6.242], [-1.061, -6.675, 6.922], [7.044, -6.675, 6.922], [0.34, -11.23, 6.922], [1.32, -5.803, 6.799], [-0.082, -1.247, 6.799], [2.721, -10.358, 6.799], [5.961, -10.603, 7.307], [4.559, -6.047, 7.307], [-2.145, -10.603, 7.307], [0.306, -8.611, 8.021], [-1.096, -4.055, 8.021], [7.01, -4.055, 8.021], [4.19, -12.428, 7.916], [2.788, -7.872, 7.916], [1.387, -3.316, 7.916], [-2.238, -8.169, 8.404], [5.867, -8.169, 8.404], [4.466, -3.614, 8.404], [4.122, -9.892, 9.058], [2.72, -5.336, 9.058], [1.318, -0.78, 9.058], [0.293, -6.053, 9.158], [8.398, -6.053, 9.158], [1.695, -10.609, 9.158], [-2.153, -5.642, 9.733], [5.953, -5.642, 9.733], [-0.751, -10.197, 9.733], [1.706, -8.262, 10.234], [0.304, -3.706, 10.234], [3.107, -12.818, 10.234], [-3.931, -7.443, 10.262], [4.174, -7.443, 10.262], [2.772, -2.887, 10.262], [-0.779, -7.72, 10.851], [7.333, -7.718, 10.866], [5.936, -3.163, 10.847], [1.68, -5.695, 11.444], [0.287, -1.166, 11.446], [3.101, -10.267, 11.436], [5.604, -9.542, 11.48], [4.181, -4.995, 11.448], [-2.522, -9.55, 11.45], [-0.831, -5.224, 12.014], [7.288, -5.235, 11.968], [0.599, -9.779, 11.976], [-2.569, -6.976, 12.548], [5.506, -6.961, 12.537], [4.126, -2.394, 12.499], [4.491, -12.281, 12.596], [3.088, -7.662, 12.587], [1.676, -3.159, 12.629], [0.613, -7.306, 13.185], [-0.788, -2.746, 13.253], [2.045, -11.878, 13.21], [4.526, -9.862, 13.74], [3.073, -5.258, 13.813], [-3.585, -9.834, 13.762], [-1.154, -9.114, 13.773], [-2.574, -4.568, 13.9], [5.49, -4.477, 13.717], [0.564, -4.802, 14.412], [8.731, -4.825, 14.334], [2.084, -9.346, 14.256], [-3.606, -7.333, 14.823], [4.448, -7.31, 14.84], [3.18, -2.733, 14.816], [-1.122, -6.739, 14.981], [6.825, -6.454, 14.774], [0.359, -11.119, 14.896], [1.923, -6.934, 15.221], [0.642, -2.335, 15.24], [3.407, -11.483, 15.288], [-0.218, -18.49, 16.364], [-0.169, -12.386, 16.978], [4.542, -20.124, 17.168], [4.739, -14.415, 17.168], [-2.301, -17.05, 17.214], [6.974, -15.829, 17.367], [2.104, -19.216, 17.014], [2.277, -13.432, 16.878], [0.003, -15.256, 17.134], [0.392, -8.923, 16.257], [4.752, -17.519, 17.264], [4.836, -11.797, 17.358], [2.194, -10.637, 17.419], [-2.411, -14.176, 17.028], [7.394, -12.95, 17.2], [2.415, -16.36, 17.114], [3.236, -12.088, 19.564], [-1.726, -15.503, 19.52], [8.007, -14.39, 19.548], [3.022, -17.766, 19.516], [0.832, -10.931, 19.718], [5.409, -18.916, 19.568], [5.663, -13.135, 19.608], [0.683, -16.556, 19.523], [3.353, -9.266, 19.639], [-1.711, -12.697, 19.58], [8.13, -11.502, 19.57], [3.084, -14.886, 19.539], [0.724, -13.71, 19.442], [0.998, -8.111, 19.439], [5.445, -16.021, 19.629], [5.796, -10.26, 19.55], [1.761, -9.46, 21.943], [6.24, -17.433, 21.943], [6.515, -11.738, 21.943], [1.487, -15.155, 21.943], [4.138, -10.599, 21.943], [-0.89, -14.016, 21.943], [8.891, -12.877, 21.943], [3.864, -16.294, 21.943], [1.624, -12.308, 21.943], [-3.404, -15.724, 21.943], [6.378, -14.586, 21.943], [1.35, -18.002, 21.943], [-1.027, -16.863, 21.943], [-0.753, -11.169, 21.943], [3.726, -19.141, 21.943], [4.001, -13.446, 21.943], [-0.28, -18.192, 24.298], [-0.006, -12.497, 24.298], [4.473, -20.47, 24.298], [4.747, -14.775, 24.298], [-2.657, -17.053, 24.298], [7.124, -15.914, 24.298], [2.096, -19.331, 24.298], [2.371, -13.636, 24.298], [-0.143, -15.345, 24.298], [0.131, -9.65, 24.298], [4.61, -17.623, 24.298], [4.884, -11.928, 24.298], [2.508, -10.789, 24.298], [-2.52, -14.206, 24.298], [7.261, -13.067, 24.298], [2.233, -16.484, 24.298]]}, "structure_relaxed_by_DFT": {"cell_angstrom": [[-5.302, -9.112, 0.0], [9.507, -4.556, 0.0], [0.0, 0.0, 29.798]], "elements": ["Si", "Si", "Si", "Si", "Si", "Si", "Si", "Si", "Si", "Si", "Si", "Si", "Ta", "Ta", "Ta", "Ta", "Ta", "Ta", "Ta", "Ta", "Ta", "Si", "Si", "Si", "Si", "Si", "Si", "Si", "Si", "Si", "Si", "Si", "Si", "Si", "Si", "Si", "Si", "Si", "Si", "Ta", "Ta", "Ta", "Ta", "Ta", "Ta", "Ta", "Ta", "Ta", "Si", "Si", "Si", "Si", "Si", "Si", "Si", "Si", "Si", "Si", "Si", "Si", "Si", "Si", "Si", "Si", "Si", "Si", "Ta", "Ta", "Ta", "Ta", "Ta", "Ta", "Ta", "Ta", "Ta", "Si", "Si", "Si", "Si", "Si", "Si", "Al", "Al", "Al", "Al", "Al", "Al", "Al", "Al", "Al", "Al", "Al", "Al", "Sc", "Sc", "Sc", "Sc", "Al", "Al", "Al", "Al", "Al", "Al", "Al", "Al", "Al", "Al", "Al", "Al", "Sc", "Sc", "Sc", "Sc", "Al", "Al", "Al", "Al", "Al", "Al", "Al", "Al", "Al", "Al", "Al", "Al", "Sc", "Sc", "Sc", "Sc", "Al", "Al", "Al", "Al", "Al", "Al", "Al", "Al", "Al", "Al", "Al", "Al", "Sc", "Sc", "Sc", "Sc"], "positions_angstrom": [[1.643, -8.178, 5.619], [0.242, -3.622, 5.619], [3.045, -12.734, 5.619], [-0.292, -9.521, 5.5], [-1.694, -4.965, 5.5], [6.411, -4.965, 5.5], [-3.627, -8.515, 6.242], [4.478, -8.515, 6.242], [3.077, -3.959, 6.242], [-1.061, -6.675, 6.922], [7.044, -6.675, 6.922], [0.34, -11.23, 6.922], [1.32, -5.803, 6.799], [-0.082, -1.247, 6.799], [2.721, -10.358, 6.799], [5.961, -10.603, 7.307], [4.559, -6.047, 7.307], [-2.145, -10.603, 7.307], [0.306, -8.611, 8.021], [-1.096, -4.055, 8.021], [7.01, -4.055, 8.021], [4.19, -12.428, 7.916], [2.788, -7.872, 7.916], [1.387, -3.316, 7.916], [-2.238, -8.169, 8.404], [5.867, -8.169, 8.404], [4.466, -3.614, 8.404], [4.122, -9.892, 9.058], [2.72, -5.336, 9.058], [1.318, -0.78, 9.058], [0.293, -6.053, 9.158], [8.398, -6.053, 9.158], [1.695, -10.609, 9.158], [-2.153, -5.642, 9.733], [5.953, -5.642, 9.733], [-0.751, -10.197, 9.733], [1.706, -8.262, 10.234], [0.304, -3.706, 10.234], [3.107, -12.818, 10.234], [-3.931, -7.443, 10.262], [4.174, -7.443, 10.262], [2.772, -2.887, 10.262], [-0.78, -7.716, 10.847], [7.333, -7.713, 10.86], [5.937, -3.16, 10.854], [1.684, -5.702, 11.473], [0.286, -1.174, 11.47], [3.109, -10.262, 11.466], [5.609, -9.535, 11.495], [4.191, -4.986, 11.477], [-2.519, -9.549, 11.473], [-0.833, -5.223, 12.008], [7.281, -5.225, 11.965], [0.605, -9.781, 11.965], [-2.556, -6.949, 12.562], [5.527, -6.926, 12.552], [4.134, -2.373, 12.519], [4.505, -12.294, 12.6], [3.098, -7.675, 12.604], [1.677, -3.19, 12.651], [0.622, -7.308, 13.202], [-0.806, -2.75, 13.283], [2.038, -11.864, 13.249], [4.545, -9.906, 13.765], [3.095, -5.267, 13.876], [-3.55, -9.85, 13.799], [-1.119, -9.098, 13.774], [-2.554, -4.559, 13.927], [5.514, -4.467, 13.731], [0.557, -4.804, 14.446], [8.756, -4.839, 14.319], [2.114, -9.341, 14.29], [-3.594, -7.375, 14.844], [4.479, -7.341, 14.863], [3.188, -2.755, 14.834], [-1.118, -6.763, 14.987], [6.839, -6.43, 14.813], [0.339, -11.074, 14.948], [1.926, -6.924, 15.231], [0.633, -2.344, 15.243], [3.407, -11.525, 15.322], [-0.246, -18.55, 16.398], [-0.148, -12.451, 16.979], [4.541, -20.082, 17.166], [4.765, -14.491, 17.195], [-2.312, -17.092, 17.192], [7.035, -15.867, 17.398], [2.062, -19.292, 17.0], [2.319, -13.476, 16.899], [0.026, -15.258, 17.158], [0.468, -8.84, 16.292], [4.819, -17.476, 17.28], [4.836, -11.864, 17.382], [2.173, -10.676, 17.442], [-2.397, -14.225, 17.037], [7.428, -13.022, 17.2], [2.419, -16.435, 17.1], [3.243, -12.107, 19.586], [-1.704, -15.519, 19.53], [8.021, -14.39, 19.587], [3.039, -17.786, 19.518], [0.846, -10.941, 19.751], [5.444, -18.903, 19.595], [5.686, -13.154, 19.638], [0.722, -16.559, 19.556], [3.354, -9.273, 19.656], [-1.67, -12.702, 19.598], [8.127, -11.519, 19.574], [3.111, -14.899, 19.539], [0.757, -13.715, 19.446], [1.017, -8.104, 19.403], [5.484, -16.026, 19.637], [5.791, -10.279, 19.53], [1.775, -9.458, 21.949], [6.254, -17.431, 21.949], [6.528, -11.736, 21.949], [1.5, -15.153, 21.949], [4.152, -10.597, 21.949], [-0.876, -14.014, 21.949], [8.905, -12.875, 21.949], [3.877, -16.292, 21.949], [1.638, -12.306, 21.949], [-3.39, -15.723, 21.949], [6.391, -14.584, 21.949], [1.363, -18.001, 21.949], [-1.014, -16.862, 21.949], [-0.739, -11.167, 21.949], [3.74, -19.14, 21.949], [4.014, -13.445, 21.949], [-0.267, -18.19, 24.304], [0.007, -12.496, 24.304], [4.486, -20.468, 24.304], [4.761, -14.774, 24.304], [-2.644, -17.052, 24.304], [7.138, -15.913, 24.304], [2.11, -19.33, 24.304], [2.384, -13.635, 24.304], [-0.13, -15.343, 24.304], [0.145, -9.648, 24.304], [4.624, -17.621, 24.304], [4.898, -11.926, 24.304], [2.521, -10.787, 24.304], [-2.506, -14.204, 24.304], [7.275, -13.065, 24.304], [2.247, -16.482, 24.304]]}, "run_times": ["search of a film's placings with PET-MAD (145 atoms): 129 s on 16 vCPUs (AMD EPYC).", "r²SCAN+rVV10 relaxation of a slab, 5 runs (64 to 145 atoms): 69 to 1,607 s each on 16 vCPUs (AMD EPYC, Intel Xeon)."]}